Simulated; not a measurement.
{"formula": "KNaGdTaO5", "space_group": "P4/nmm", "property": "relaxed structure and formation energy", "method": {"name": "r²SCAN", "program": "dft", "known_error": "On oxides and halides in our tests, it missed measured formation enthalpies by 0.07 eV per atom and volumes by 1% on average. Its competing phases and elements may have used any of our builds. Put on one zero, their energies agreed within 0.13 meV per atom in nine of ten, but about one magnetic run in fifty ended in another state."}, "notes": ["A learned potential took the relaxation's first steps, and DFT finished it. No distortion of lower symmetry was looked for, except any that an order of spins or orbitals brings, so the crystal may be unstable against one.", "The values with spin–orbit coupling rest on a further run, with no atom moved and the spins started along c. All the others leave it out.", "The hull is built from a list of measured and predicted phases of these elements, in the same method. Most of those were relaxed by a learned potential and then loosely by DFT, which in a few left the potential's cell as it was.", "In our tests the cohesive energies of 22 transition metals missed by 0.4 eV per atom on average, and a compound carries its elements' errors in proportion.", "A label such as O1 counts that element's sites, in the structure's order.", "Our list of phases has no other structure of this formula, so none was compared.", "In a wide-gap oxide of Ti, V, Nb, Ta, Mo or W, the gap in r²SCAN is typically 0 to 15% below the measured edge of absorption, by our tests.", "r²SCAN can choose the wrong magnetic order, or give one to a crystal that really has none."], "caution": "Some of these results are doubtful; see the notes after them.", "values": {"formation_energy_eV_per_atom": -2.97, "energy_above_hull_meV_per_atom": 0, "cohesive_energy_eV_per_atom": 6.09, "band_gap_eV": 3.72, "gap_is_direct": true, "least_direct_gap_eV": 3.72, "density_g_per_cm3": 6.05, "volume_Å3_per_atom": 14.65, "magnetic_order": "ferromagnetic", "kind_of_order_is_decided_in_this_method": false, "net_moment_μB_per_formula_unit": 7.0, "formation_energy_with_spin_orbit_eV_per_atom": -2.969, "band_gap_with_spin_orbit_eV": 3.7, "dimensions_of_bonding": 3, "is_polar": false, "nearest_neighbours_Å": {"Ta–O": 1.85, "Na–O": 2.27, "Gd–O": 2.44, "K–O": 2.85}, "neighbours": {"K": "12 O (4 at 2.85 and 8 at 3.39 Å) [distorted KO₁₂ cuboctahedron]", "Na": "5 O (4 at 2.27 and 1 at 2.28 Å) [NaO₅ square pyramid]", "Gd": "8 O at 2.44 Å [GdO₈ cube]", "Ta": "5 O (1 at 1.85 and 4 at 1.95 Å) [TaO₅ square pyramid]", "O1": "1 Ta at 1.85 Å, 1 Na at 2.28 Å and 4 K at 2.85 Å", "O2": "1 Ta at 1.95 Å, 1 Na at 2.27 Å, 2 Gd at 2.44 Å and 2 K at 3.39 Å"}, "shortest_distances_of_other_pairs_Å": {"Gd–Ta": 3.45, "K–Na": 3.46, "Na–Gd": 3.54, "K–Ta": 3.55}, "lowest_mixture_of_other_formulas": [{"formula": "Na3TaO4", "space_group": "C2/m", "share_of_atoms": 0.296, "formation_energy_eV_per_atom": -2.521, "structure_is_by_analogy": true}, {"formula": "Gd2O3", "space_group": "Ia-3", "share_of_atoms": 0.278, "formation_energy_eV_per_atom": -3.722, "structure_is_from": "the Materials Project"}, {"formula": "KTaO3", "space_group": "Pm-3m", "share_of_atoms": 0.278, "formation_energy_eV_per_atom": -2.928, "structure_is_from": "the Materials Project"}, {"formula": "K3TaO4", "space_group": "P-1", "share_of_atoms": 0.148, "formation_energy_eV_per_atom": -2.459, "structure_is_by_analogy": true}], "energy_above_that_mixture_meV_per_atom": -12}, "structure": {"origin_choice": 2, "cell": {"a": 5.666, "c": 8.215}, "sites": [["K", "2a", 0.75, 0.25, 0], ["Na", "2c", 0.25, 0.25, 0.2413], ["Gd", "2b", 0.75, 0.25, 0.5], ["Ta", "2c", 0.25, 0.25, 0.7394], ["O", "2c", 0.25, 0.25, 0.9641], ["O", "8j", 0.018, 0.018, 0.6677]], "relaxed_in": "r²SCAN", "before_relaxation": {"source": "a calculated one from the Materials Project", "space_group": "P4/nmm", "origin_choice": 2, "cell": {"a": 5.665, "c": 8.205}, "sites": [["K", "2a", 0.75, 0.25, 0], ["Na", "2c", 0.25, 0.25, 0.2417], ["Gd", "2b", 0.75, 0.25, 0.5], ["Ta", "2c", 0.25, 0.25, 0.7396], ["O", "2c", 0.25, 0.25, 0.9652], ["O", "8j", 0.0174, 0.0174, 0.6679]]}}, "notes_on_the_results": {"notes": ["Another state ties with parallel spins, which are shown by convention.", "The lowest orders that were compared lie within 1 meV per magnetic atom of each other, so in this method the crystal would order only below about 10 K, if at all, unless other pairs of spins couple more strongly.", "Through its 5 O, Na shares edges with 4 Gd, and corners with 5 Ta. Through its 8 O, Gd shares edges with 4 Na, 4 Gd and 4 Ta. Through its 5 O, Ta shares edges with 4 Gd, and corners with 5 Na. That count leaves out K.", "The formation energy is relative to bcc K, bcc Na, ferromagnetic hcp Gd, bcc Ta and O₂ molecules.", "The relaxed crystal is itself among the listed phases, one from the Materials Project, and the Materials Project or the COD lists a sample in its space group.", "The magnetic order is undecided, since the lowest states are too close to rank with confidence.", "The gap depends on the order: in r²SCAN and on the same k-points, another state, with opposed spins and no net moment, has a gap that is 0.31 eV wider.", "The band gap is direct, at Z. Both edges of the gap belong to the majority spin. The valence bands are as high at Γ, to within 0.01 eV."]}, "run_times": {"relaxation_and_ground_state": ["r²SCAN single point, 9 runs (spin-polarised): from 13 s (18 atoms, 36 k-points, light settings) to 42 s (36 atoms, 16 k-points, light settings) on 4 vCPUs (AMD EPYC), summing to 3.8 min.", "r²SCAN single point, 3 runs (36 atoms, spin-polarised): from 12 s (16 k-points, light settings) to 26 s (75 k-points) on 16 vCPUs (AMD EPYC), summing to 51 s.", "r²SCAN relaxation (18 atoms, 36 k-points, spin-polarised, 6 steps): 15 s on 16 vCPUs (AMD EPYC).", "r²SCAN single point with band energies, 3 runs (18 atoms, 150 k-points, spin-polarised): from 13 s (bands at 13 k-points) to 20 s (bands at 44 k-points) on 16 vCPUs (AMD EPYC), summing to 48 s.", "r²SCAN single point with band energies (18 atoms, 36 k-points, bands at 14 k-points, spin-polarised): 22 s on 4 vCPUs (AMD EPYC).", "r²SCAN+SOC single point with band energies (18 atoms, 36 k-points, bands at 14 k-points): 77 s on 16 vCPUs (AMD EPYC).", "Together these used 68 vCPU-minutes."]}}